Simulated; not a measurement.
{"formula": "Sc5Zn4Al", "space_group": "P4/mmm", "property": "magnetic ground state among collinear orders", "method": {"name": "r²SCAN", "program": "dft", "known_error": "On metals with no moment on V to Ni or in an f shell in our tests, it told rightly whether a magnet has a net moment or is an antiferromagnet in 4 of 7, gave moments to 7 of 18 that have no magnetic order, and made weak magnets' moments several times too large. Its competing phases and elements may have used any of our builds. Put on one zero, their energies agreed within 0.13 meV per atom in nine of ten, but about one magnetic run in fifty ended in another state."}, "structure": {"cell": {"a": 3.333, "c": 16.769}, "sites": [["Sc", "1a", 0, 0, 0], ["Sc", "2g", 0, 0, 0.1985], ["Sc", "2g", 0, 0, 0.3954], ["Zn", "2h", 0.5, 0.5, 0.0997], ["Zn", "2h", 0.5, 0.5, 0.2973], ["Al", "1d", 0.5, 0.5, 0.5]], "relaxed_in": "r²SCAN", "starting_structure": "a calculated one from the Alexandria database"}, "values": {"magnetic_order": "none", "kind_of_order_is_decided_in_this_method": true, "net_moment_μB_per_formula_unit": 0.0}, "ground_state": {"method": "r²SCAN", "program": "dft", "energy_above_hull_meV_per_atom": 0}, "notes_on_the_results": {"notes": ["No lower state came from starting with parallel or opposed spins."]}}